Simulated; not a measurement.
{"formula": "AgGaS2", "space_group": "I-42d", "property": "sound speeds, the Debye temperature, and rough estimates of the thermal conductivity", "method": {"name": "Christoffel's equation for sound, starting from the crystal as relaxed in r²SCAN+D4", "program": "dft", "run_in": "r²SCAN+D4", "by_quantity": ["Debye temperature, longitudinal speed of sound, transverse speed of sound: r²SCAN+D4, from the elastic constants"], "in_general": "The elastic constants, from strained cells in the ground state's own method, give the speeds and the Debye temperature. Cahill's model gives the conductivity of a glass, and Slack's formula a rough one for the crystal, with no scattering calculated and the anharmonicity guessed from Poisson's ratio. In our test on 51 measured crystals, with r²SCAN's elastic constants, Slack's was typically off by a factor of 2.6, either way. The ground state's own program gives the stresses. Our own scripts fit the elastic constants to them, and apply the published formulas."}, "values": {"longitudinal_sound_speed_of_a_polycrystal_in_km/s": 4.52, "shear_sound_speed_of_a_polycrystal_in_km/s": 2.02, "Debye_mean_of_the_sound_speeds_in_km/s": 2.25, "highest_sound_speed_in_any_direction_in_km/s": 4.85, "lowest_sound_speed_in_any_direction_in_km/s": 1.6, "acoustic_impedance_of_a_polycrystal_in_MRayl": 21.4, "Debye_temperature_from_the_elastic_constants_in_K": 242, "least_lattice_thermal_conductivity_at_300_K_by_Cahill's_model_in_W/(m_K)": 0.58, "lattice_thermal_conductivity_at_300_K_by_Slack's_formula_in_W/(m_K)": 1.0}, "structure": {"cell": {"a": 5.736, "c": 10.322}, "sites": [["Ag", "4a", 0, 0, 0], ["Ga", "4b", 0, 0, 0.5], ["S", "8d", 0.2886, 0.25, 0.125]], "relaxed_in": "r²SCAN+D4", "starting_structure": "a measured one from the Crystallography Open Database"}, "notes_on_the_results": {"notes": ["Sound, from the elastic constants by the DFT code's r²SCAN+D4: in a polycrystal 4.52 km/s lengthwise and 2.02 in shear, from a bulk modulus of 71.2 GPa, a shear modulus of 19.2 GPa and a density of 4.73 g/cm³. Its acoustic impedance is 21.4 MRayl.", "The three waves' speeds in km/s are 4.44, 2.64 and 2.14 along a; 4.13, 2.14 and 2.14 along c. Over all directions they range from 1.60 to 4.85.", "Debye temperature: 242 K, from a mean speed of 2.25 km/s, which is over the single crystal's directions and weights the slowest waves most.", "Cahill's model gives 0.58 W/(m K) at 300 K for the conductivity that its lattice would have as a glass, which is roughly the least that it could have.", "Slack's formula gives 1 W/(m K) at 300 K, for 8 atoms in the primitive cell and a Grüneisen parameter of 2.37, which is only guessed from Poisson's ratio, 0.38. No scattering of phonons was calculated.", "A scan of these strained cells with the program dftd4 found no sharp step in D4."]}, "run_times": {"this_calculation": ["r²SCAN+D4 relaxation in a fixed cell for the elastic constants, 2 runs (8 atoms, 5×5×5 k-mesh): 30 s (7 steps) and 81 s (6 steps) on 16 vCPUs (Intel Xeon).", "r²SCAN+D4 relaxation in a fixed cell for the elastic constants, 3 runs (8 atoms, 5×5×5 k-mesh): from 33 s (2 steps) to 1.8 min (5 steps) on 4 vCPUs (Intel Xeon), summing to 3.5 min.", "dftd4, D4 dispersion coefficients under strain (8 atoms): 1 s on 4 vCPUs (Intel Xeon).", "Together these used 44 vCPU-minutes."]}}